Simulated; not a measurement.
{"formula": "La5SeS4", "space_group": "Immm", "property": "orbital make-up of the electronic states", "method": {"name": "r²SCAN+rVV10, with Löwdin's projections of the states", "program": "our DFT code", "known_error": "In our tests on 61 crystals, our DFT code and VASP agreed within 0.05 eV on a centre and 1 point on a share nine times in ten, but another choice of orbitals often changes a share by 10 to 60% of itself, and typically moves a centre by 0.1 eV, or by 0.3 for an early metal's d and 0.7 for a metal's p."}, "notes": ["Our DFT code projects the states on free atoms' orbitals, made orthogonal by Löwdin's method, and our own script averages over energy, so counts and shares are approximate.", "A shell's centre is the mean energy of the middle 80% of its filled states, over all its element's atoms, and its marks are the means around their 10% and 90% points. Its count includes its share of the bonds, so a formally empty shell has one too.", "Energies are from the Fermi level, and states are counted down to −12 eV, or −17 for La 5d, Se 4p and S 3p. A shell may have gaps between its marks, so its centre is a mean and needn't be a level. Weight in a distant band can pull a mark far out, and the centre too.", "Densities of states are of both spins, and are converged to about 5%, except beside narrow peaks and in dips. Those at the Fermi level are averaged over about 0.1 eV, so beside a steep edge they take in its tail.", "The rest of the states lies in shells that aren't named, such as most elements' outer s, or in no orbital, as between the atoms. Most metals' empty p shells aren't projected on, so their neighbours' counts and shares take in part of that weight.", "The d shell of La is wide enough to take in part of the neighbours' states, so its weight in the filled states and at the Fermi level can be too high.", "The f shell of La is empty in the free atom, so its count is mixed in from other states, and its weight in the filled states and at the Fermi level depends much on the projection.", "These states are calculated without spin–orbit coupling, which would split Se 4p."], "structure": {"cell": {"a": 4.174, "b": 5.913, "c": 20.914}, "sites": [["La", "2a", 0, 0, 0], ["La", "4i", 0, 0, 0.1997], ["La", "4i", 0, 0, 0.3953], ["Se", "2d", 0.5, 0, 0.5], ["S", "4j", 0.5, 0, 0.1001], ["S", "4j", 0.5, 0, 0.2981]], "relaxed_in": "r²SCAN+rVV10", "starting_structure": "a calculated one from the Alexandria database"}, "values": {"filled_shells": {"La 5d": {"electrons_per_atom": 2.1, "centre_eV": null, "lower_mark_eV": null, "upper_mark_eV": -0.3}, "La 4f": {"electrons_per_atom": 0.2, "centre_eV": -2.4, "lower_mark_eV": -4.9, "upper_mark_eV": -0.1}, "Se 4p": {"electrons_per_atom": 4.4, "centre_eV": -4.45, "lower_mark_eV": -5.4, "upper_mark_eV": -3.8}, "S 3p": {"electrons_per_atom": 4.5, "centre_eV": -4.64, "lower_mark_eV": -5.5, "upper_mark_eV": -4.0}}, "states_at_the_fermi_level_per_eV_per_atom": 0.58, "mean_states_per_eV_per_atom_in_ranges_from_the_fermi_level": {"−1.5 to 0 eV": 0.31, "−0.3 to 0 eV": 0.51, "0 to 0.3 eV": 0.58, "0 to 1.5 eV": 0.91}, "shares_at_the_fermi_level_percent": {"La 5d": 71, "La 4f": 18, "S 3p": 4, "Se 4p": 1, "the rest": 6}, "states_at_the_fermi_level_per_eV_per_atom_of_its_element": {"La 5d": 0.82, "La 4f": 0.21, "Se 4p": 0.068, "S 3p": 0.065}}, "ground_state": {"method": "r²SCAN+rVV10", "program": "our DFT code", "energy_above_hull_meV_per_atom": 7, "magnetic_order": "none"}, "notes_on_the_results": {"notes": ["Part of La 5d lies far down, among the s bands, which pull its lower mark down to −9.6 eV, and can pull its centre too, which comes out at −3.39 eV, so neither is given as a value.", "Within 1.5 eV of the Fermi level the density of states, per eV and atom and averaged over about 0.1 eV, is highest (2.91) at the upper end of that range. Within 1.5 eV of the Fermi level it is lowest (0.13) at the lower end of that range."]}, "run_times": {"this_property": ["Our DFT code, r²SCAN+rVV10 single point with density of states (10 atoms, 9×9×9 k-mesh, 16×16×16 k-mesh for the density of states): 77 s on 16 vCPUs (AMD EPYC)."]}}